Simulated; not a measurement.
{"formula": "Ca4MgSi2N6", "space_group": "Fddd", "property": "point defect", "of": {"defect": "Nd on Ca's site", "site": ["Ca", "16g", 0.125, 0.125, 0.2876]}, "method": {"name": "HSE06 supercell at one k-point, with the atoms held where r²SCAN left them after a search in PBEsol, and corrected for its size, with the 4f electrons of Nd held in the core, as many as Nd³⁺ has", "program": "VASP 6.6.1, with our DFT code for the band gap and the permittivities, and pydefect 0.10.1 for the correction", "known_error": "This sort of defect wasn't checked systematically, but donors' levels deeper than 0.1 eV were 0.3 eV from measured ones on average, and anion vacancies' 0.5 eV; any level at which the 4f shell of Nd gains or loses an electron is missing, and so is any charge that needs one."}, "notes": ["The 4f electrons of Nd are held in the core, so any band edge, level or trapping that they would bring is left out.", "Each charge's spin was chosen at a k-point that splits degenerate levels, and in PBEsol unless another came close there, so a higher one may be the true one. Only the nearest neighbours are listed, so longer bonds may be left out.", "The remaining notes are on the crystal's structure and ground state.", "The gap in r²SCAN is typically 20 to 30% too narrow, by our tests."], "caution": "Some of these results are doubtful; see the notes after them.", "structure": {"origin_choice": 2, "cell": {"a": 7.559, "b": 9.624, "c": 19.273}, "sites": [["Ca", "16g", 0.125, 0.125, 0.2876], ["Ca", "16g", 0.125, 0.125, 0.4729], ["Mg", "8a", 0.125, 0.125, 0.125], ["Si", "16e", 0.4682, 0.125, 0.125], ["N", "16f", 0.125, 0.4852, 0.125], ["N", "32h", 0.0884, 0.371, 0.4481]], "relaxed_in": "r²SCAN", "starting_structure": "a guess, made by putting other elements into another crystal's structure, and relaxing or resizing it with learned potentials"}, "values": {"host_band_gap_eV": 3.65, "stable_charges": null, "transition_levels": [{"charges": "+1/0", "above_valence_band_eV": null, "below_conduction_band_eV": null}, {"charges": "0/-1", "above_valence_band_eV": null, "below_conduction_band_eV": null}]}, "ground_state": {"method": "r²SCAN", "program": "our DFT code", "energy_above_hull_meV_per_atom": 0, "magnetic_order": "none"}, "notes_on_the_results": {"notes": ["Charges from +1 to −3 were calculated, in a supercell of 78 atoms whose images lie 9.6 Å apart. There, at one mean-value k-point, away from Γ, VASP relaxed 21 defect structures with PBEsol, and then, with r²SCAN, the best at each charge that the defect held. A relaxation stops, often at its first step in the second functional, once it is predicted to gain under 4 meV more in the first or 8 meV in the second, and that gain is counted. One that runs out of steps may have up to 50 meV left. The size correction (after Kumagai and Oba) uses a static permittivity of 13 to 35 by axis. Of two sites it is on the one that is lowest at a charge of +1, by 0.11 eV in PBEsol. Its other charges were started only there, and on another site its levels may differ.", "VASP then ran HSE06 on five of the defect's structures and on the perfect cell, with the atoms held. Those are the states that were stable in r²SCAN or might become so, and the hybrid hasn't tested any other charge. The valence-band top is the perfect cell's highest level, moved by r²SCAN's step from its k-point to the true top, and the gap of 3.6 eV is HSE06's by our DFT code.", "As the Fermi level rises through the gap, the defect's charge seems to go from +1 to 0, then −1. (+1/0) isn't settled: at a charge of 0, the study in r²SCAN, with self-interaction taken out, traps its electron, and the hybrid binds it less than that study does, and by under 0.6 eV if at all, on a structure from that study. Whatever that state's energy, the charges +1 and −1 cross 3.51 eV above the valence-band top and 0.13 eV below the conduction-band bottom, so the donor level is at least that deep. (0/−1) isn't settled: at a charge of 0, the study in r²SCAN, with self-interaction taken out, traps its electron, and the hybrid binds it less than that study does, and by under 0.6 eV if at all, on a structure from that study. The charge of −1 may not be stable at all, since the state at a charge of 0 may lie lower.", "Counting from the valence-band top, the study from r²SCAN's energies, in the same gap, has (+1/0) at 3.10 eV. That study's energy at a charge of 0 isn't plain r²SCAN's, whose self-interaction tends to spread a carrier. The trapped electron's energy is taken from its orbital, as calculated in the same structure without that carrier. Not all of that study's levels are settled.", "At a charge of +1, it has 6 N at 2.34 to 2.70 Å, where Ca had 6 N at 2.36 to 2.74 Å. At a charge of −1, with two unpaired electrons and 51% of the atoms' spin on one Nd, it has 6 N at 2.43 to 2.75 Å, where Ca had 6 N at 2.36 to 2.74 Å.", "With self-interaction taken out, the study in r²SCAN traps an electron 0.54 eV from the conduction-band bottom, at a charge of 0. Methods can differ by half an eV or more on such a carrier, even on one structure.", "These further numbers aren't settled. A state at a charge of 0 isn't counted, since a carrier is bound less than in r²SCAN with its self-interaction taken out. If it is counted, then by HSE06's own states, at +1, 0, −1 and −2, (+1/0) lies 0.20 eV below the conduction-band bottom, and (0/−1) lies 0.07 eV below the conduction-band bottom.", "No starting structure put a second electron into the first one's distortion, so a state with two may lie lower than any here, which would deepen its level or add one.", "HSE06 often makes so wide a gap too narrow, by a few tenths of an eV or, in the widest, by over 2 eV, so levels may lie further from one edge or both than is given, and one just inside the true gap may be missed."]}, "run_times": {"this_property": ["Our DFT code, r²SCAN single point (26 atoms, 32 k-points): 11 s on 4 vCPUs (AMD EPYC).", "Our DFT code, HSE06 single point with band energies (26 atoms, 3×3×3 k-mesh, bands at 4 k-points): 97 s on 16 vCPUs (AMD EPYC).", "Our DFT code, r²SCAN single point with band energies (26 atoms, 63 k-points, bands at 4 k-points): 18 s on 4 vCPUs (AMD EPYC).", "Our DFT code, r²SCAN DFPT Γ-point phonons, permittivity and Born charges with their ground state (26 atoms, 32 k-points, further k-points of its own for the field's response): 43 s on 16 vCPUs (AMD EPYC).", "pydefect, finite-size charge corrections, 35 runs: 2 to 3 s each on 4 vCPUs (AMD EPYC), summing to 1.7 min.", "Its runs, timed or not, include those on the perfect crystal, and the semilocal search for the defect's structures."]}}